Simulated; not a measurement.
{"material": "amorphous Ga₀.₉Ti₀.₁O₁.₅₅ on GaN", "family": "amorphous insulators on GaN and silicon carbide", "design": {"channel": "GaN", "host": "Ga", "guest": "Ti", "share": 0.1, "nitrogen": 0}, "what": "band alignment of amorphous Ga₀.₉Ti₀.₁O₁.₅₅ on GaN(0001)", "method": "The line-up is the mean of 10 stacks in r²SCAN, and the insulator's edges are the median of 6 vibrating cells in dielectric-dependent PBE0. All were quenched with the learned potential PET-MAD. The channel's edges are HSE06's, with spin–orbit coupling. The code is our DFT code, but for the channel's lattice and spin–orbit shift and the permittivity, which are VASP's. The interfaces are abrupt, with no interlayer. A stack has a gap if r²SCAN gives it over 0.3 eV at its one k-point. The others are averaged in, and the barriers are unsound if they are the majority. The optical permittivity is from r²SCAN in VASP.", "check_against_measurements": {"summary": "Barriers for holes were compared with 18 photoemission values from three groups, mostly of simple oxides on GaN. A change of insulator within one group's values was 0.63 eV off, against 1.03 eV for predicting no change, but among the metal oxides alone it was hardly better than predicting no change. Barriers for electrons failed the same check (1.6 eV off, no better than no change), and oxynitrides, the interface's own dipole and the other properties are unchecked.", "properties": {"barrier for holes": {"bar": "missed, with an error in a change of 0.63 eV, where 0.5 was allowed and predicting no change gives 1.03", "least_change_taken_as_resolved": "0.65 eV"}}, "failed": {"barrier for electrons": "an error in a change of 1.63 eV, against a bar of 0.50 and 1.60 for predicting no change"}}, "known_limit": "Against 12 measured cases on GaN and SiC, ten of this method's conduction edges were within about 0.8 eV, as often high as low. MgO's was about 3 eV too low, and that of an oxide of Al and Ti 1.5 eV too high. So a change in the barrier for electrons between insulators was no better than predicting none.", "caveats": ["By our own rule, a cell is partly crystallised if its cations' strongest Bragg peak is over half a perfect crystal's. Glassy ones have 0.15 to 0.4 of it, and some lie between.", "The hybrid's gaps of these glasses can miss those of real films by about 2 eV either way. Silica's is 9.9 eV against a measured 8.9 (Afanas'ev and Stesmans, 2000), and MgO's barriers on GaN are 2.3 eV for holes and 0.1 for electrons, against a measured 1.2 and 2.8 (Supardan and colleagues, 2019)."], "against_photoemission": "This very pair wasn't compared. In the check's Ga₂O₃ on GaN, the insulator's conduction edge over the channel's valence edge is 0.38 eV below one group's measured value, and the barrier for holes is within 0.1 eV of one group's measured value. This design may miss by another amount.", "percent_of_stacks_with_a_gap": 100.0, "channel_gap_ev": 3.154, "values": {"electron_barrier_ev": 0.555, "hole_barrier_ev": 1.129, "insulator_gap_ev": 4.838, "density_g_cm3": 4.865, "optical_permittivity": 3.555}, "standard_errors_of_sampling": {"electron_barrier_ev": 0.098, "hole_barrier_ev": 0.1, "insulator_gap_ev": 0.069, "density_g_cm3": 0.058, "optical_permittivity": 0.035}, "partly_crystallised_but_counted_with_the_rest": {"stacks": "0 of 10", "cells_of_the_glass": "0 of 6"}, "definitions": "The barrier for holes is the channel's valence edge less the insulator's, and that for electrons is the insulator's conduction edge less the channel's. By our own rule, the glass's valence edge passes over one filled level for every 20 anions, which in oxides usually puts it 0.2 to 0.7 eV under the highest, and with nitrogen can put it further. Its conduction edge passes over up to as many empty levels that are spread over fewer than ten atoms.", "run_times": ["r²SCAN and HSE06 on the channel's crystal in our DFT code (4 atoms): 11 s on 16 vCPUs (Intel Xeon).", "melt, quench and vibrations of the glass with PET-MAD, 6 runs (120 atoms): 1,070 to 3,274 s each on 4 vCPUs (AMD EPYC, Intel Xeon).", "r²SCAN relaxation of the glass in our DFT code, 6 runs (120 atoms): 166 to 704 s each on 16 vCPUs (AMD EPYC, Intel Xeon).", "levels of the glass in our DFT code, once with HSE06 and twice with dielectric-dependent PBE0, 6 runs (120 atoms): 421 to 1,448 s each on 16 vCPUs (AMD EPYC, Intel Xeon).", "melt and quench of the insulator on the channel with PET-MAD, 10 runs (302 atoms): 1,034 to 2,246 s each on 16 vCPUs (AMD EPYC, Intel Xeon).", "r²SCAN relaxation of the stack in our DFT code, 10 runs (392 atoms): 393 to 723 s each on 16 vCPUs (AMD EPYC, Intel Xeon)."]}